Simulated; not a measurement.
{"formula": "Na3P3O6N3H3·H2O", "space_group": "C2", "property": "Seebeck coefficient against doping and temperature", "of": {"carriers": "holes"}, "method": {"name": "Boltzmann equation at a constant relaxation time, on HSE06's bands with spin–orbit coupling, as our own script fitted them to its levels and r²SCAN's", "program": "The DFT code and BoltzTraP2 26.3.1", "known_error": "In our only tests with gaps over 1 eV in r²SCAN, on three oxides and TiCoSb, whose gaps reach 2.2 eV, it fell short of all 14 measured coefficients, typically by a third."}, "notes": ["BoltzTraP2 interpolated the bands from 109 k-points that symmetry leaves distinct, and misses further points near the edges by about 1 meV.", "Each mass is that of one parabolic band with as many holes and the same conductivity or Seebeck coefficient.", "The values without an axis are for grains of all orientations side by side. In so low a symmetry the axes are the conductivity's principal ones, which are found anew at each doping and temperature.", "While one sign of carrier conducts, the coefficient depends on how the relaxation time changes with energy, and not on its length. The second set of values has scattering in proportion to the density of states, which in doped crystals missed measurements by more, nearly always falling short, and sometimes had the wrong sign.", "Doping only moves the Fermi level in the static crystal's bands, which is crude at 10²¹ per cm³. Phonon drag and polarons are left out, and whether the crystal can be so doped or so heated isn't calculated.", "The remaining notes are on the crystal's structure and ground state.", "The gap in r²SCAN is typically 20 to 30% too narrow, by our tests."], "caution": "Some of these results are doubtful; see the notes after them.", "structure": {"cell": {"a": 9.814, "b": 12.214, "c": 7.627, "beta": 104.12}, "sites": [["Na", "2a", 0, 0, 0], ["Na", "2a", 0, 0.3001, 0], ["Na", "4c", 0.12, 0.1569, 0.3839], ["Na", "4c", 0.2244, 0.4468, 0.4306], ["P", "4c", 0.1386, 0.5338, 0.8076], ["P", "4c", 0.1451, 0.7758, 0.8291], ["P", "4c", 0.2293, 0.1463, 0.8431], ["O", "2b", 0, 0.3017, 0.5], ["O", "2b", 0, 0.9911, 0.5], ["O", "4c", 0.0186, 0.4523, 0.7657], ["O", "4c", 0.032, 0.8619, 0.792], ["O", "4c", 0.0787, 0.1488, 0.8541], ["O", "4c", 0.224, 0.2937, 0.2368], ["O", "4c", 0.2355, 0.6353, 0.3368], ["O", "4c", 0.2363, 0.0143, 0.2687], ["N", "4c", 0.0708, 0.6575, 0.7418], ["N", "4c", 0.192, 0.7593, 0.0551], ["N", "4c", 0.1916, 0.5385, 0.0345], ["H", "4c", 0.0101, 0.9427, 0.6059], ["H", "4c", 0.0226, 0.3506, 0.6052], ["H", "4c", 0.0368, 0.6585, 0.2972], ["H", "4c", 0.1246, 0.7958, 0.1207], ["H", "4c", 0.1168, 0.507, 0.0929]], "relaxed_in": "r²SCAN", "starting_structure": "a measured one from the Crystallography Open Database"}, "values": {"net_doping_per_cm3": [1e+18, 1e+19, 1e+20, 1e+21], "seebeck_coefficient_microvolt_per_K": {"300 K": [734, 535, 336, 127], "600 K": [768, 569, 370, 168], "900 K": [797, 599, 400, 202]}, "seebeck_coefficient_with_scattering_by_density_of_states_microvolt_per_K": {"300 K": [742, 544, 346, 154], "600 K": [780, 582, 383, 180], "900 K": [799, 600, 401, 199]}, "seebeck_coefficient_by_axis_microvolt_per_K": {"best conducting": {"300 K": [734, 535, 336, 126], "600 K": [756, 558, 358, 152], "900 K": [777, 578, 379, 176]}, "second": {"300 K": [735, 537, 338, 129], "600 K": [784, 586, 387, 190], "900 K": [822, 623, 425, 228]}, "third": {"300 K": [726, 527, 328, 121], "600 K": [797, 599, 401, 210], "900 K": [844, 646, 448, 254]}}, "conductivity_over_relaxation_time_1e18_per_ohm_m_s": {"300 K": [0.0015, 0.015, 0.15, 1.3], "600 K": [0.00095, 0.0095, 0.094, 0.82], "900 K": [0.00071, 0.0071, 0.07, 0.64]}, "conductivity_over_relaxation_time_by_axis_1e18_per_ohm_m_s": {"best conducting": {"300 K": [0.003, 0.03, 0.3, 2.5], "600 K": [0.0018, 0.018, 0.18, 1.5], "900 K": [0.0013, 0.013, 0.12, 1.1]}, "second": {"300 K": [0.0012, 0.012, 0.12, 1.0], "600 K": [0.0008, 0.0079, 0.079, 0.71], "900 K": [0.00066, 0.0066, 0.065, 0.61]}, "third": {"300 K": [0.00036, 0.0036, 0.036, 0.29], "600 K": [0.00024, 0.0024, 0.024, 0.22], "900 K": [0.00022, 0.0022, 0.022, 0.21]}}, "fermi_level_below_the_valence_band_top_eV": {"300 K": [-0.18, -0.12, -0.06, 0.01], "600 K": [-0.4, -0.28, -0.16, -0.03], "900 K": [-0.63, -0.45, -0.27, -0.08]}, "conductivity_mass_in_electron_masses": {"300 K": [18, 18, 19, 22], "600 K": [30, 30, 30, 34], "900 K": [40, 40, 40, 44]}, "seebeck_mass_in_electron_masses": {"300 K": [6.4, 6.4, 6.3, 4.8], "600 K": [4.2, 4.2, 4.1, 3.6], "900 K": [3.5, 3.5, 3.5, 3.2]}, "highest_power_factor_over_relaxation_time_1e10_W_per_m_K2_s": {"300 K": 2.6, "600 K": 2.4, "900 K": 2.6}, "doping_at_that_power_factor_per_cm3": {"300 K": 4e+20, "600 K": 7e+20, "900 K": 1e+21}, "seebeck_coefficient_at_that_power_factor_microvolt_per_K": {"300 K": 203, "600 K": 199, "900 K": 202}, "gap_of_these_bands_eV": 6.57}, "ground_state": {"method": "r²SCAN", "program": "dft", "energy_above_hull_meV_per_atom": 27, "magnetic_order": "none"}, "notes_on_the_results": {"notes": ["The holes are so heavy that they may hop rather than move in bands, which the calculation assumes.", "The bands are r²SCAN's, corrected by a fit to HSE06's own levels at 36 k-points. Near the edges the fit misses a point that is left out of it by about 1 meV, on average.", "The bands have a gap of 6.57 eV, against a gap of 5.51 eV in r²SCAN with spin–orbit coupling.", "Within 0.3 eV of their top, the valence bands have maxima at the zone-boundary point k = (0, 0, 0.5) (one valley), at the zone-boundary point k = (0, 1, 0.5) (one valley, 0.15 eV lower) and at the zone-boundary point k = (0, 1, 0.5) (one valley, 0.21 eV lower). Here k is in the reciprocal axes of the conventional cell. Valleys with a barrier of under 15 meV between them count as one.", "The highest power factor is sought among the dopings of 10¹⁷ to 10²¹ per cm³ that give the coefficient the carriers' own sign, and leave the Fermi level within 0.5 eV of the gap. At 900 K it is still rising at one of those limits."]}, "run_times": {"this_property": ["r²SCAN+SOC single point with band energies, 6 runs (42 atoms, 3×3×3 k-mesh): from 16 s (bands at 6 k-points) to 3.2 min (bands at 35 k-points) on 16 vCPUs, summing to 12 min.", "Gaussian-process model of a hybrid's correction to the bands, 3 runs: 2 s each on 4 vCPUs (AMD EPYC), summing to 6 s.", "HSE06+SOC single point with band energies, 5 runs (42 atoms, 12 k-points, bands at 6 k-points, light settings): 3.6 to 6.0 min each on 32 vCPUs (Intel Xeon), summing to 25 min.", "BoltzTraP2, band interpolation and Boltzmann transport (42 atoms, 22 bands, 109 irreducible k-points): 7 s on 4 vCPUs (AMD EPYC).", "BoltzTraP2, band interpolation and search for valleys (42 atoms, 22 bands, 109 irreducible k-points): 3 s on 4 vCPUs (AMD EPYC).", "Together these used 16 vCPU-hours."]}}